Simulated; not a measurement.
{"formula": "AgCu2PS4", "space_group": "I-42m", "property": "point defect", "of": {"defect": "Cu on Ag's site"}, "method": {"name": "HSE06 supercell at one k-point, with the atoms held where r²SCAN left them after a search in PBEsol, and corrected for its size", "program": "VASP 6.6.1, with our DFT code for the band gap and the permittivities, and pydefect 0.10.1 for the correction"}, "notes": ["Charges from +2 to −2 were calculated, in a supercell of 48 atoms whose images lie 10.0 Å apart. There, at one mean-value k-point, away from Γ, VASP relaxed 17 defect structures with PBEsol, and then, with r²SCAN, the best at each charge that the defect held. A relaxation stops, often at its first step in the second functional, once it is predicted to gain under 4 meV more in the first or 8 meV in the second, and that gain is counted. One that runs out of steps may have up to 50 meV left. The size correction (after Kumagai and Oba) uses a static permittivity of 9.8 to 10.0 by axis.", "VASP then ran HSE06 on four of the defect's structures and on the perfect cell, with the atoms held. Those are the states that were stable in r²SCAN or might become so, with any other spin that lay lowest in PBEsol but that neither of the two could hold, and the hybrid hasn't tested any other charge. The valence-band top is the perfect cell's highest level, moved by r²SCAN's step from its k-point to the true top, and the gap of 2.5 eV is HSE06's by our DFT code.", "An electron that might trap itself beside it wasn't sought. Only the nearest neighbours are listed, so longer bonds may be left out.", "The remaining notes are on the crystal's structure and ground state.", "r²SCAN puts Cu's and Ag's filled d levels too high, so such a compound's gap is typically 0.6 to 1.1 eV too narrow, and can close."], "caution": "Some of these results are doubtful; see the notes after them.", "structure": {"cell": {"a": 5.503, "c": 9.73}, "sites": [["Ag", "2a", 0, 0, 0], ["Cu", "4d", 0, 0.5, 0.25], ["P", "2b", 0, 0, 0.5], ["S", "8i", 0.2139, 0.2139, 0.3722]], "relaxed_in": "r²SCAN", "starting_structure": "a calculated one from the Alexandria database"}, "values": {"host_band_gap_eV": 2.53, "stable_charges": [0, -2], "transition_levels": [{"charges": "0/-2", "above_valence_band_eV": 2.47, "below_conduction_band_eV": 0.06}]}, "ground_state": {"method": "r²SCAN", "program": "our DFT code", "energy_above_hull_meV_per_atom": 0, "magnetic_order": "none"}, "notes_on_the_results": {"notes": ["As the Fermi level rises through the gap, the defect's charge goes from 0 to −2. (0/−2) lies 2.47 eV above the valence-band top and 0.06 eV below the conduction-band bottom. It takes more than one electron at once (negative U), and there the charge −1 lies 0.17 eV higher. No positive state was found to be stable in the gap (though the crossing (+1/0) lies only 0.07 eV inside the valence band).", "Counting from the valence-band top, the study from r²SCAN's energies, in the same gap, has (0/−2) at 2.37 eV.", "At a charge of 0, it has 4 S at 2.38 Å, where Ag had 4 S at 2.55 Å. At a charge of −2, it has 3 S at 2.15 to 2.24 Å, where Ag had 4 S at 2.55 Å (of which 1 S is now 3.20 Å away), and lies 0.8 Å off the site.", "Where Cu has a partly filled d or f shell, its levels are less sure, since its structures and spins come from semilocal functionals, and a hybrid too can misplace such a shell. That near the conduction-band bottom, and at so high a charge, (0/−2) may not lie in the gap at all, given the error of the correction for the cell's size.", "HSE06 often makes so wide a gap too narrow, by a few tenths of an eV or, in the widest, by over 2 eV, so levels may lie further from one edge or both than is given, and one just inside the true gap may be missed.", "Another form of this crystal is 2 meV per atom lower, so this one may be unstable to a distortion that this supercell can't hold."], "on_the_method": {"known_error": "This sort of defect wasn't checked systematically, but donors' levels deeper than 0.1 eV were 0.3 eV from measured ones on average, and anion vacancies' 0.5 eV."}}, "run_times": {"this_property": ["Our DFT code, r²SCAN single point (8 atoms, 75 k-points): 4 s on 4 vCPUs (AMD EPYC).", "Our DFT code, HSE06 single point with band energies (8 atoms, 75 k-points, bands at 3 k-points): 39 s on 16 vCPUs (AMD EPYC).", "Our DFT code, r²SCAN single point with band energies (8 atoms, 147 k-points, bands at 4 k-points): 10 s on 4 vCPUs (AMD EPYC).", "Our DFT code, r²SCAN DFPT Γ-point phonons, permittivity and Born charges with their ground state (8 atoms, 5×5×5 k-mesh, further k-points of its own for the field's response): 34 s on 16 vCPUs (AMD EPYC).", "pydefect, finite-size charge corrections, 21 runs: 2 to 6 s each on 4 vCPUs (AMD EPYC), summing to 56 s.", "Its runs, timed or not, include those on the perfect crystal, and the semilocal search for the defect's structures."]}}